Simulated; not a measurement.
{"formula": "SrLaAgSe3", "space_group": "Pnma", "property": "band gap", "method": {"name": "HSE06, without phonons or spin–orbit coupling, but for the values that name the coupling", "program": "dft", "known_error": "In our tests on 80 compounds of Cu or Ag, HSE06 missed the measured gap by 0.35 eV on average, and was usually too narrow."}, "values": {"band_gap_eV": 2.32, "gap_type": "direct", "valence_top_at": "Γ", "conduction_bottom_at": "Γ", "least_direct_gap_eV": 2.32, "band_gap_with_spin_orbit_eV": 2.23}, "structure": {"cell": {"a": 11.133, "b": 4.275, "c": 13.763}, "sites": [["Ag", "4c", 0.2341, 0.25, 0.2263], ["Sr", "4c", 0.2829, 0.25, 0.5032], ["La", "4c", 0.0176, 0.25, 0.7378], ["Se", "4c", 0.0442, 0.25, 0.1124], ["Se", "4c", 0.2614, 0.25, 0.8412], ["Se", "4c", 0.4078, 0.25, 0.0984]], "relaxed_in": "r²SCAN+rVV10", "starting_structure": "a calculated one from the Open Quantum Materials Database"}, "ground_state": {"method": "r²SCAN+rVV10", "program": "dft", "energy_above_hull_meV_per_atom": 16, "band_gap_eV": 1.94, "magnetic_order": "none"}, "notes_on_the_results": {"notes": ["The gap with spin–orbit coupling is HSE06's, less the 0.09 eV that the coupling takes from the gap in r²SCAN on this structure."]}, "run_times": {"this_property": ["HSE06 single point with band energies (24 atoms, 12 k-points, bands at 3 k-points): 46 s on 32 vCPUs (AMD EPYC).", "r²SCAN single point (24 atoms, 20 k-points): 22 s on 4 vCPUs (AMD EPYC).", "r²SCAN single point (24 atoms, 72 k-points): 18 s on 16 vCPUs (AMD EPYC).", "r²SCAN single point with band energies (24 atoms, 20 k-points, bands at 45 k-points): 25 s on 16 vCPUs (AMD EPYC).", "r²SCAN single point with band energies (24 atoms, 20 k-points, bands at 4 k-points): 27 s on 4 vCPUs (AMD EPYC).", "r²SCAN+SOC single point with band energies (24 atoms, 20 k-points, with a search for the band edges over many further k-points): 44 s on 16 vCPUs (AMD EPYC).", "Together these used 51 vCPU-minutes.", "Of these, the runs added for a study of the band edges with spin–orbit coupling (methods run: r²SCAN, r²SCAN+SOC) used 26 vCPU-minutes.", "A calculation may also rest on runs that weren't added for it."]}}